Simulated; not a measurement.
{"formula": "Gd2LuSbO7", "space_group": "Imma", "property": "Mössbauer parameters", "of": {"nucleus": "155Gd"}, "method": {"name": "r²SCAN", "program": "dft", "known_error": "In our tests its isomer shifts missed 17 measured ones by 0.02 mm/s on average, of a range of 0.7."}, "notes": ["The parameters are for atoms at rest. Velocities are for the γ ray of 86.5 keV. The coupling is eQVzz, for the ground level's tabulated quadrupole moment Q of +1270 mb (Stone, IAEA, INDC(NDS)-0833, 2021). A site's number counts its element's sites in the structure's order.", "The isomer shift is against a source in SmPd₃, from the density at the nucleus by a straight line that is fitted to the measured shifts of 17 sites. Thirteen of those sites are in closely related silicides, and none is in an oxide. In our tests on three metals, Vzz was 0.4 to 1.6 times the measured one.", "Spin–orbit coupling is left out, which can move the gradients at and beside Gd, Lu and Sb. In our tests it moved some heavy elements' by next to nothing, and Bi's in Bi₂Se₃ by over half.", "The gradients are those of the magnetic state, whose order, uneven filling of the orbitals or slight distortion can give a site a gradient or an asymmetry that the structure's symmetry forbids.", "Where the asymmetry is near 1, the signs and Vzz's axis say little.", "The remaining notes are on the crystal's structure and ground state.", "The gap in r²SCAN is typically 20 to 30% too narrow, by our tests.", "With spin–orbit coupling a gap in r²SCAN is usually too narrow, so it needn't be nearer the real one than the gap without.", "r²SCAN can choose the wrong magnetic order, or give one to a crystal that really has none."], "structure": {"cell": {"a": 7.42, "b": 7.534, "c": 10.561}, "sites": [["Gd", "4a", 0, 0, 0], ["Gd", "4c", 0.25, 0.25, 0.25], ["Lu", "4d", 0.25, 0.25, 0.75], ["Sb", "4b", 0, 0, 0.5], ["O", "4e", 0, 0.25, 0.1309], ["O", "4e", 0, 0.25, 0.4388], ["O", "4e", 0, 0.25, 0.8592], ["O", "16j", 0.1964, 0.0225, 0.6247]], "relaxed_in": "r²SCAN", "starting_structure": "a guess, made by putting other elements into another crystal's structure, and relaxing or resizing it with learned potentials"}, "values": {"sites": {"Gd1": {"isomer_shift_mm_per_s": 0.62, "quadrupole_coupling_mm_per_s": -8.11, "Vzz_1e21_V_per_m2": -18.4, "asymmetry": 0.92, "Vzz_axis": "along b"}, "Gd2": {"isomer_shift_mm_per_s": 0.58, "quadrupole_coupling_mm_per_s": -11.26, "Vzz_1e21_V_per_m2": -25.6, "asymmetry": 0.7, "Vzz_axis": "towards a neighbouring O"}}, "mean_isomer_shift_mm_per_s": 0.6}, "ground_state": {"method": "r²SCAN", "program": "dft", "energy_above_hull_meV_per_atom": 8, "magnetic_order": "antiferromagnetic"}, "notes_on_the_results": {"notes": ["No hyperfine field is given, since in our tests at Eu and Gd its contact part was 3 to 8 times the whole measured field."]}, "run_times": {"this_property": ["r²SCAN single point with electric field gradients (22 atoms, 5×5×5 k-mesh, spin-polarised): 2.1 min on 16 vCPUs (Intel Xeon)."]}}